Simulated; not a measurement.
{"formula": "Sr4GaP", "space_group": "Cmmm", "property": "plasma frequency and Fermi velocity", "method": {"name": "r²SCAN", "program": "The DFT code and BoltzTraP2 26.3.1", "known_error": "In our tests on 28 metals, its plasma frequencies missed the measured ones by 13% in the median and were mostly too high, most of all in the magnets Fe and FeSn, at 1.7 and 2.6 times the measured."}, "notes": ["BoltzTraP2 interpolated the bands from 142 irreducible k-points. The sums over the Fermi surface are at 300 K, without spin–orbit coupling. The plasma frequency is Drude's, unscreened. All electrons are taken to have one mean free path λ, which isn't calculated. Correlations that make electrons heavier are left out.", "These are the figures of the magnetic order that is given, and can change much with that order."], "caution": "The crystal's structure or ground state is in some doubt; see the notes after the results.", "values": {"plasma_frequency_eV": 2.16, "rms_fermi_velocity_1e5_m_per_s": 4.64, "resistivity_times_mean_free_path_1e-16_ohm_m2": 50.5, "lowest_plasma_frequency_eV": 2.06, "highest_plasma_frequency_eV": 2.3, "resistivity_times_mean_free_path_along_best_axis_1e-16_ohm_m2": 47.7, "resistivity_times_mean_free_path_along_worst_axis_1e-16_ohm_m2": 53.1, "spin_polarisation_of_current_percent": 46}, "structure": {"cell": {"a": 10.51, "b": 10.526, "c": 4.579}, "sites": [["Sr", "4g", 0.2886, 0, 0], ["Sr", "4j", 0, 0.1931, 0.5], ["Ga", "2c", 0.5, 0, 0.5], ["P", "2a", 0, 0, 0]], "relaxed_in": "r²SCAN", "starting_structure": "a calculated one from the Open Quantum Materials Database"}, "ground_state": {"method": "r²SCAN", "program": "dft", "energy_above_hull_meV_per_atom": 78, "magnetic_order": "ferromagnetic", "kind_of_order_is_decided_in_this_method": false}, "notes_on_the_results": {"notes": ["The plasma frequency is 2.30 eV along c, 2.10 along b and 2.06 along a, with a root mean square of 2.16.", "The resistivity times λ is 47.7 × 10⁻¹⁶ Ω m² along c, 51.0 along b and 53.1 along a, with a harmonic mean of 50.5.", "The mean plasma frequency is 1.84 eV for the majority spin and 1.12 eV for the minority spin, which add in squares. In these sums the two spins have 0.26 and 0.09 states per eV and atom, with root-mean-square velocities of 4.60 and 4.73 × 10⁵ m/s. With one relaxation time, the current's spin polarisation is 46%, in favour of the majority spin.", "The remaining notes are on the crystal's structure and ground state.", "The crystal's relaxation began in space group Imma with 12 atoms in the primitive cell, and ended within 0.03 Å of the higher symmetry of space group Cmmm.", "The magnetic order is undecided, since no order with opposed spins was tried. DFT often gives a metal weak moments that the real one lacks, so this one's may not be real."]}, "run_times": {"this_property": ["r²SCAN single point with band energies, 3 runs (6 atoms, 350 k-points, spin-polarised): from 22 s (bands at 63 k-points) to 26 s (bands at 320 k-points) on 16 vCPUs, summing to 70 s.", "BoltzTraP2, band interpolation and Boltzmann transport, 2 runs (6 atoms, 9 bands): 4 s (63 irreducible k-points) and 4 s (142 irreducible k-points) on 4 vCPUs (AMD EPYC).", "Together these used 19 vCPU-minutes."]}}